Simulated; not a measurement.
{"formula": "KSn2Cl5", "space_group": "I4/mcm", "property": "surface energy and band edges", "of": {"face": "(1 0 1)", "termination": "half a plane of Cl, with Cl at 0.21 Å and Sn at 1.18 Å beneath it as cut"}, "method": {"name": "r²SCAN+rVV10 on a slab, with HSE06 for the band edges that are marked so", "program": "dft", "known_error": "In our tests on ten faces, ionisation energies were on average 0.4 eV off in HSE06 and 0.8 in r²SCAN, and up to 1.1 and 1.7 too low (MgO), and seven faces' affinities 0.3 and 0.4 eV off on average, and up to 0.9 and 1.2; the surface energy is untested."}, "notes": ["The cut leaves half of one plane on each side, and a face that ends in a whole plane can have very different values.", "The cut breaks 8.0 K–Cl (3.33 to 3.43 Å) and 3.2 Sn–Cl (2.93 Å) bonds per nm², besides 6.4 Sn–Cl (3.29 Å) contacts, for the two new faces together.", "The slab is bare and stoichiometric. A learned potential (PET-OMat) chose its cut and starting positions, from which r²SCAN+rVV10 relaxed it, with its middle held. A reconstruction may have been missed.", "The values leave out spin–orbit coupling.", "The remaining notes are on the crystal's structure and ground state.", "The gap of a halide in r²SCAN+rVV10 is typically 25 to 35% too narrow, by our tests."], "values": {"surface_energy_J_per_m2": 0.23, "ionisation_energy_eV": 6.55, "electron_affinity_eV": 3.39, "ionisation_energy_hse06_eV": 6.9, "electron_affinity_hse06_eV": 3.17, "gap_at_face_eV": 3.16, "tensile_surface_stress_averaged_over_directions_N_per_m": 0.1, "outer_atoms_move_out_from_slab_middle_A": {"Cl": 0.01}}, "structure": {"cell": {"a": 7.92, "c": 13.712}, "sites": [["K", "4a", 0, 0, 0.25], ["Sn", "8h", 0.1723, 0.6723, 0], ["Cl", "4c", 0, 0, 0], ["Cl", "16l", 0.168, 0.668, 0.3626]], "relaxed_in": "r²SCAN+rVV10", "starting_structure": "a calculated one from the Materials Project", "slab": {"atoms": 96, "thickness_A": 20.6, "surface_cell": {"a": 8.85, "b": 14.28, "gamma": 97.1}}}, "ground_state": {"method": "r²SCAN+rVV10", "program": "dft", "energy_above_hull_meV_per_atom": 0, "magnetic_order": "none"}, "run_times": {"this_property": ["The learned potential PET-OMat, first guess at the structure, which DFT may not use (16 atoms): 8 s on 4 vCPUs (AMD EPYC).", "The learned potential PET-OMat, screening and relaxations of candidate slabs, 3 runs (at most 128 atoms): from 87 s (1 face) to 8.7 min (13 faces) on 16 vCPUs (AMD EPYC), summing to 12 min.", "r²SCAN+rVV10 relaxation in a fixed cell, 8 runs (cell with vacuum): from 10 s (32 atoms, 9 k-points, 5 steps) to 1.7 min (64 atoms, 4 k-points, 8 steps) on 16 vCPUs, summing to 6.0 min.", "r²SCAN+rVV10 single point, 11 runs: from 13 s (32 atoms, 9 k-points, cell with vacuum) to 2.3 min (96 atoms, 6 k-points, cell with vacuum) on 16 vCPUs (Intel Xeon), summing to 7.3 min.", "r²SCAN+rVV10 single point, 4 runs: from 14 s (16 atoms, 30 k-points) to 48 s (32 atoms, 4 k-points, cell with vacuum) on 4 vCPUs (Intel Xeon), summing to 1.7 min.", "r²SCAN+rVV10 single point with band energies, 4 runs (cell with vacuum): from 47 s (48 atoms, 9 k-points, bands at 11 k-points) to 3.9 min (96 atoms, 6 k-points, bands at 17 k-points) on 16 vCPUs (Intel Xeon), summing to 10 min.", "r²SCAN+rVV10 single point with band energies (16 atoms, 16 k-points, bands at 1 k-point): 8 s on 4 vCPUs (Intel Xeon).", "HSE06 single point with band energies (16 atoms, 16 k-points, bands at 1 k-point): 20 s on 16 vCPUs (AMD EPYC).", "HSE06 single point, 4 runs (cell with vacuum): from 33 s (32 atoms, 4 k-points) to 1.9 min (64 atoms, 2 k-points) on 16 vCPUs, summing to 4.9 min.", "Together these used 11 vCPU-hours.", "These runs were for 4 cuts of its faces together."]}}